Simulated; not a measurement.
{"material": "amorphous Al₀.₈Lu₀.₂O₁.₅ on 4H-SiC", "family": "amorphous insulators on GaN and silicon carbide", "design": {"channel": "4H-SiC", "host": "Al", "guest": "Lu", "share": 0.2, "nitrogen": 0}, "what": "one periodic stack of amorphous Al₀.₈Lu₀.₂O₁.₅ and 4H-SiC(0001), with two interfaces", "formula": "Al35Lu9C120H24O78Si120", "method": "Quenched from the melt with the learned potential PET-MAD, and partly relaxed in r²SCAN with the channel's inner planes held. The barriers use this stack's line-up, HSE06 edges for the channel, and dielectric-dependent PBE0 edges for the vibrating glass. The channel is two mirrored halves, whose backs are capped with hydrogen and face each other across a gap.", "check_against_measurements": {"summary": "Barriers for holes were compared with 18 photoemission values from three groups, mostly of simple oxides on GaN. A change of insulator within one group's values was 0.63 eV off, against 1.03 eV for predicting no change, but among the metal oxides alone it was hardly better than predicting no change. Barriers for electrons failed the same check (1.6 eV off, no better than no change), and oxynitrides, the interface's own dipole and the other properties are unchecked.", "properties": {"barrier for holes": {"bar": "missed, with an error in a change of 0.63 eV, where 0.5 was allowed and predicting no change gives 1.03", "least_change_taken_as_resolved": "0.65 eV"}}, "failed": {"barrier for electrons": "an error in a change of 1.63 eV, against a bar of 0.50 and 1.60 for predicting no change"}}, "known_limit": "Against 12 measured cases on GaN and SiC, ten of this method's conduction edges were within about 0.8 eV, as often high as low. MgO's was about 3 eV too low, and that of an oxide of Al and Ti 1.5 eV too high. So a change in the barrier for electrons between insulators was no better than predicting none.", "caveats": ["By our own rule, a cell is partly crystallised if its cations' strongest Bragg peak is over half a perfect crystal's. Glassy ones have 0.15 to 0.4 of it, and some lie between.", "The hybrid's gaps of these glasses can miss those of real films by about 2 eV either way. Silica's is 9.9 eV against a measured 8.9 (Afanas'ev and Stesmans, 2000), and MgO's barriers on GaN are 2.3 eV for holes and 0.1 for electrons, against a measured 1.2 and 2.8 (Supardan and colleagues, 2019)."], "against_photoemission": "This very pair wasn't compared. In the check's Al₂O₃ on 4H-SiC, the insulator's conduction edge over the channel's valence edge is 0.82 eV below one group's measured value, and the barrier for holes is 0.71 eV above one group's measured value. This design may miss by another amount.", "quench_ps": 13.8, "partly_crystallised": false, "strongest_bragg_peak_of_the_cations": 0.205, "barriers_ev": {"electrons": 0.097, "holes": 3.662}, "r2scan_gap_at_one_k_point_ev": 2.389, "largest_force_left_ev_angstrom": 0.038, "structure_from_learned_potential": {"lattice_angstrom": [[9.228, 5.328, 0.0], [-9.228, 5.328, 0.0], [0.0, 0.0, 44.778]], "sites_fractional": [["Si", 0.9977, 0.4997, 0.6104], ["Si", 0.1723, 0.8378, 0.6119], ["Si", 0.0023, 0.0039, 0.6145], ["Si", 0.1642, 0.3329, 0.6111], ["Si", 0.3304, 0.6685, 0.6117], ["Si", 0.3343, 0.1675, 0.6105], ["Si", 0.4931, 0.4969, 0.6106], ["Si", 0.6644, 0.8359, 0.6137], ["Si", 0.5028, 0.005, 0.6097], ["Si", 0.6684, 0.3398, 0.6127], ["Si", 0.8381, 0.6711, 0.6146], ["Si", 0.8363, 0.168, 0.6131], ["C", 0.1662, 0.669, 0.5979], ["C", 0.3351, 0.0029, 0.5968], ["C", 0.167, 0.1673, 0.5979], ["C", 0.3298, 0.5018, 0.5974], ["C", 0.4995, 0.8344, 0.5979], ["C", 0.4998, 0.3343, 0.5975], ["C", 0.6655, 0.6674, 0.6003], ["C", 0.8335, 0.9996, 0.5993], ["C", 0.6717, 0.1725, 0.5984], ["C", 0.8329, 0.5041, 0.5979], ["C", 0.0035, 0.8379, 0.5993], ["C", 0.9992, 0.3325, 0.5975], ["Si", 0.1665, 0.6672, 0.5557], ["Si", 0.3332, 0.0003, 0.5551], ["Si", 0.1662, 0.1661, 0.5557], ["Si", 0.3324, 0.5003, 0.5554], ["Si", 0.5001, 0.8332, 0.5557], ["Si", 0.5002, 0.3334, 0.5555], ["Si", 0.667, 0.6672, 0.5567], ["Si", 0.8333, 0.9996, 0.5565], ["Si", 0.6684, 0.1683, 0.556], ["Si", 0.8329, 0.501, 0.556], ["Si", 0.0004, 0.8342, 0.5566], ["Si", 0.9995, 0.3325, 0.5556], ["C", 0.1667, 0.5, 0.5418], ["C", 0.3333, 0.8333, 0.5418], ["C", 0.1667, 1.0, 0.5418], ["C", 0.3333, 0.3333, 0.5418], ["C", 0.5, 0.6667, 0.5418], ["C", 0.5, 0.1667, 0.5418], ["C", 0.6667, 0.5, 0.5418], ["C", 0.8333, 0.8333, 0.5418], ["C", 0.6667, 1.0, 0.5418], ["C", 0.8333, 0.3333, 0.5418], ["C", 0.0, 0.6667, 0.5418], ["C", 0.0, 0.1667, 0.5418], ["Si", 0.1667, 0.5, 0.4995], ["Si", 0.3333, 0.8333, 0.4995], ["Si", 0.1667, 1.0, 0.4995], ["Si", 0.3333, 0.3333, 0.4995], ["Si", 0.5, 0.6667, 0.4995], ["Si", 0.5, 0.1667, 0.4995], ["Si", 0.6667, 0.5, 0.4995], ["Si", 0.8333, 0.8333, 0.4995], ["Si", 0.6667, 1.0, 0.4995], ["Si", 0.8333, 0.3333, 0.4995], ["Si", 0.0, 0.6667, 0.4995], ["Si", 0.0, 0.1667, 0.4995], ["C", 0.1667, 0.6667, 0.4855], ["C", 0.3333, 0.0, 0.4855], ["C", 0.1667, 0.1667, 0.4855], ["C", 0.3333, 0.5, 0.4855], ["C", 0.5, 0.8333, 0.4855], ["C", 0.5, 0.3333, 0.4855], ["C", 0.6667, 0.6667, 0.4855], ["C", 0.8333, 0.0, 0.4855], ["C", 0.6667, 0.1667, 0.4855], ["C", 0.8333, 0.5, 0.4855], ["C", 0.0, 0.8333, 0.4855], ["C", 0.0, 0.3333, 0.4855], ["Si", 0.1667, 0.6667, 0.4433], ["Si", 0.3333, 0.0, 0.4433], ["Si", 0.1667, 0.1667, 0.4433], ["Si", 0.3333, 0.5, 0.4433], ["Si", 0.5, 0.8333, 0.4433], ["Si", 0.5, 0.3333, 0.4433], ["Si", 0.6667, 0.6667, 0.4433], ["Si", 0.8333, 0.0, 0.4433], ["Si", 0.6667, 0.1667, 0.4433], ["Si", 0.8333, 0.5, 0.4433], ["Si", 0.0, 0.8333, 0.4433], ["Si", 0.0, 0.3333, 0.4433], ["C", 1.0, 0.5, 0.4294], ["C", 0.1667, 0.8333, 0.4294], ["C", 0.0, 0.0, 0.4294], ["C", 0.1667, 0.3333, 0.4294], ["C", 0.3333, 0.6667, 0.4294], ["C", 0.3333, 0.1667, 0.4294], ["C", 0.5, 0.5, 0.4294], ["C", 0.6667, 0.8333, 0.4294], ["C", 0.5, 1.0, 0.4294], ["C", 0.6667, 0.3333, 0.4294], ["C", 0.8333, 0.6667, 0.4294], ["C", 0.8333, 0.1667, 0.4294], ["Si", 1.0, 0.5, 0.3871], ["Si", 0.1667, 0.8333, 0.3871], ["Si", 0.0, 0.0, 0.3871], ["Si", 0.1667, 0.3333, 0.3871], ["Si", 0.3333, 0.6667, 0.3871], ["Si", 0.3333, 0.1667, 0.3871], ["Si", 0.5, 0.5, 0.3871], ["Si", 0.6667, 0.8333, 0.3871], ["Si", 0.5, 1.0, 0.3871], ["Si", 0.6667, 0.3333, 0.3871], ["Si", 0.8333, 0.6667, 0.3871], ["Si", 0.8333, 0.1667, 0.3871], ["C", 0.1667, 0.6667, 0.373], ["C", 0.3333, 0.0, 0.373], ["C", 0.1667, 0.1667, 0.373], ["C", 0.3333, 0.5, 0.373], ["C", 0.5, 0.8333, 0.373], ["C", 0.5, 0.3333, 0.373], ["C", 0.6667, 0.6667, 0.373], ["C", 0.8333, 0.0, 0.373], ["C", 0.6667, 0.1667, 0.373], ["C", 0.8333, 0.5, 0.373], ["C", 0.0, 0.8333, 0.373], ["C", 0.0, 0.3333, 0.373], ["H", 0.1667, 0.6667, 0.3491], ["H", 0.3333, 0.0, 0.3491], ["H", 0.1667, 0.1667, 0.3491], ["H", 0.3333, 0.5, 0.3491], ["H", 0.5, 0.8333, 0.3491], ["H", 0.5, 0.3333, 0.3491], ["H", 0.6667, 0.6667, 0.3491], ["H", 0.8333, 0.0, 0.3491], ["H", 0.6667, 0.1667, 0.3491], ["H", 0.8333, 0.5, 0.3491], ["H", 0.0, 0.8333, 0.3491], ["H", 0.0, 0.3333, 0.3491], ["Si", 0.0077, 0.506, 0.0006], ["Si", 0.1679, 0.8324, 0.999], ["Si", 0.9959, 0.9946, 0.9978], ["Si", 0.1673, 0.3325, 0.9991], ["Si", 0.3359, 0.6689, 0.0007], ["Si", 0.3326, 0.1631, 0.9989], ["Si", 0.4955, 0.4966, 0.9992], ["Si", 0.6661, 0.837, 0.0011], ["Si", 0.5068, 0.003, 0.9985], ["Si", 0.6723, 0.3401, 0.0001], ["Si", 0.8338, 0.669, 0.0008], ["Si", 0.8368, 0.1708, 0.0001], ["C", 0.1708, 0.6702, 0.0147], ["C", 0.3362, 0.9993, 0.0128], ["C", 0.1649, 0.1634, 0.0126], ["C", 0.3336, 0.4992, 0.0138], ["C", 0.5012, 0.8358, 0.0146], ["C", 0.5005, 0.3331, 0.013], ["C", 0.6634, 0.6656, 0.0135], ["C", 0.8348, 0.0025, 0.0141], ["C", 0.67, 0.1721, 0.0138], ["C", 0.8375, 0.5043, 0.0143], ["C", 0.0012, 0.8333, 0.0138], ["C", 0.0031, 0.3358, 0.0138], ["Si", 0.1673, 0.6675, 0.0564], ["Si", 0.3338, 0.9996, 0.0554], ["Si", 0.1657, 0.1656, 0.0553], ["Si", 0.3336, 0.4997, 0.0561], ["Si", 0.5001, 0.8341, 0.0563], ["Si", 0.4999, 0.3332, 0.0558], ["Si", 0.6655, 0.6661, 0.0561], ["Si", 0.834, 0.0008, 0.056], ["Si", 0.667, 0.1676, 0.0559], ["Si", 0.8342, 0.5007, 0.0563], ["Si", 0.0005, 0.8336, 0.0559], ["Si", 0.0006, 0.3334, 0.056], ["C", 0.1667, 0.5, 0.0702], ["C", 0.3333, 0.8333, 0.0702], ["C", 0.1667, 1.0, 0.0702], ["C", 0.3333, 0.3333, 0.0702], ["C", 0.5, 0.6667, 0.0702], ["C", 0.5, 0.1667, 0.0702], ["C", 0.6667, 0.5, 0.0702], ["C", 0.8333, 0.8333, 0.0702], ["C", 0.6667, 1.0, 0.0702], ["C", 0.8333, 0.3333, 0.0702], ["C", 0.0, 0.6667, 0.0702], ["C", 0.0, 0.1667, 0.0702], ["Si", 0.1667, 0.5, 0.1125], ["Si", 0.3333, 0.8333, 0.1125], ["Si", 0.1667, 1.0, 0.1125], ["Si", 0.3333, 0.3333, 0.1125], ["Si", 0.5, 0.6667, 0.1125], ["Si", 0.5, 0.1667, 0.1125], ["Si", 0.6667, 0.5, 0.1125], ["Si", 0.8333, 0.8333, 0.1125], ["Si", 0.6667, 1.0, 0.1125], ["Si", 0.8333, 0.3333, 0.1125], ["Si", 0.0, 0.6667, 0.1125], ["Si", 0.0, 0.1667, 0.1125], ["C", 0.1667, 0.6667, 0.1265], ["C", 0.3333, 0.0, 0.1265], ["C", 0.1667, 0.1667, 0.1265], ["C", 0.3333, 0.5, 0.1265], ["C", 0.5, 0.8333, 0.1265], ["C", 0.5, 0.3333, 0.1265], ["C", 0.6667, 0.6667, 0.1265], ["C", 0.8333, 0.0, 0.1265], ["C", 0.6667, 0.1667, 0.1265], ["C", 0.8333, 0.5, 0.1265], ["C", 0.0, 0.8333, 0.1265], ["C", 0.0, 0.3333, 0.1265], ["Si", 0.1667, 0.6667, 0.1687], ["Si", 0.3333, 0.0, 0.1687], ["Si", 0.1667, 0.1667, 0.1687], ["Si", 0.3333, 0.5, 0.1687], ["Si", 0.5, 0.8333, 0.1687], ["Si", 0.5, 0.3333, 0.1687], ["Si", 0.6667, 0.6667, 0.1687], ["Si", 0.8333, 0.0, 0.1687], ["Si", 0.6667, 0.1667, 0.1687], ["Si", 0.8333, 0.5, 0.1687], ["Si", 0.0, 0.8333, 0.1687], ["Si", 0.0, 0.3333, 0.1687], ["C", 1.0, 0.5, 0.1826], ["C", 0.1667, 0.8333, 0.1826], ["C", 0.0, 0.0, 0.1826], ["C", 0.1667, 0.3333, 0.1826], ["C", 0.3333, 0.6667, 0.1826], ["C", 0.3333, 0.1667, 0.1826], ["C", 0.5, 0.5, 0.1826], ["C", 0.6667, 0.8333, 0.1826], ["C", 0.5, 1.0, 0.1826], ["C", 0.6667, 0.3333, 0.1826], ["C", 0.8333, 0.6667, 0.1826], ["C", 0.8333, 0.1667, 0.1826], ["Si", 1.0, 0.5, 0.2249], ["Si", 0.1667, 0.8333, 0.2249], ["Si", 0.0, 0.0, 0.2249], ["Si", 0.1667, 0.3333, 0.2249], ["Si", 0.3333, 0.6667, 0.2249], ["Si", 0.3333, 0.1667, 0.2249], ["Si", 0.5, 0.5, 0.2249], ["Si", 0.6667, 0.8333, 0.2249], ["Si", 0.5, 1.0, 0.2249], ["Si", 0.6667, 0.3333, 0.2249], ["Si", 0.8333, 0.6667, 0.2249], ["Si", 0.8333, 0.1667, 0.2249], ["C", 0.1667, 0.6667, 0.239], ["C", 0.3333, 0.0, 0.239], ["C", 0.1667, 0.1667, 0.239], ["C", 0.3333, 0.5, 0.239], ["C", 0.5, 0.8333, 0.239], ["C", 0.5, 0.3333, 0.239], ["C", 0.6667, 0.6667, 0.239], ["C", 0.8333, 0.0, 0.239], ["C", 0.6667, 0.1667, 0.239], ["C", 0.8333, 0.5, 0.239], ["C", 0.0, 0.8333, 0.239], ["C", 0.0, 0.3333, 0.239], ["H", 0.1667, 0.6667, 0.2629], ["H", 0.3333, 0.0, 0.2629], ["H", 0.1667, 0.1667, 0.2629], ["H", 0.3333, 0.5, 0.2629], ["H", 0.5, 0.8333, 0.2629], ["H", 0.5, 0.3333, 0.2629], ["H", 0.6667, 0.6667, 0.2629], ["H", 0.8333, 0.0, 0.2629], ["H", 0.6667, 0.1667, 0.2629], ["H", 0.8333, 0.5, 0.2629], ["H", 0.0, 0.8333, 0.2629], ["H", 0.0, 0.3333, 0.2629], ["O", 0.3365, 0.9306, 0.8589], ["O", 0.6828, 0.0783, 0.7318], ["O", 0.7885, 0.8761, 0.76], ["Al", 0.8191, 0.8612, 0.7978], ["Al", 0.3782, 0.4869, 0.7964], ["Al", 0.353, 0.6844, 0.9277], ["O", 0.2336, 0.9772, 0.7972], ["O", 0.2824, 0.2488, 0.9114], ["Al", 0.6381, 0.9981, 0.8289], ["O", 0.9958, 0.4897, 0.6458], ["O", 0.481, 0.9822, 0.8118], ["O", 0.2566, 0.7554, 0.9072], ["Al", 0.5481, 0.6819, 0.8336], ["Al", 0.4398, 0.1108, 0.8388], ["O", 0.6306, 0.717, 0.8678], ["O", 0.3389, 0.6665, 0.965], ["O", 0.3741, 0.5392, 0.7598], ["Al", 0.721, 0.5411, 0.8151], ["Lu", 0.1721, 0.4997, 0.8543], ["O", 0.3324, 0.1603, 0.9627], ["O", 0.2755, 0.1224, 0.8564], ["O", 0.4566, 0.4377, 0.8668], ["O", 0.6416, 0.4062, 0.9087], ["O", 0.6744, 0.8507, 0.9644], ["Al", 0.6075, 0.3402, 0.6852], ["O", 0.9437, 0.5176, 0.7559], ["O", 0.9577, 0.619, 0.91], ["Al", 0.8077, 0.8305, 0.9429], ["Al", 0.5987, 0.2275, 0.8985], ["Al", 0.3131, 0.3065, 0.6674], ["O", 0.4568, 0.4738, 0.6469], ["O", 0.0114, 0.0174, 0.6514], ["O", 0.8134, 0.4414, 0.8098], ["Lu", 0.8637, 0.3725, 0.9361], ["O", 0.1765, 0.3371, 0.9629], ["O", 0.8327, 0.1761, 0.9631], ["Al", 0.9535, 0.4766, 0.6822], ["Al", 0.0054, 0.1851, 0.6764], ["Al", 0.6544, 0.8585, 0.891], ["O", 0.8444, 0.1609, 0.65], ["O", 0.6924, 0.3736, 0.963], ["O", 0.9705, 0.9632, 0.962], ["Al", 0.4257, 0.9158, 0.8915], ["Lu", 0.4111, 0.0155, 0.7301], ["Al", 0.0511, 0.8444, 0.8135], ["O", 0.6666, 0.8546, 0.8154], ["O", 0.2613, 0.2951, 0.7904], ["O", 0.5005, 0.0155, 0.6458], ["O", 0.8122, 0.6691, 0.9637], ["O", 0.4288, 0.0792, 0.9077], ["O", 0.242, 0.9794, 0.7001], ["O", 0.0715, 0.434, 0.809], ["O", 0.3064, 0.5973, 0.7048], ["Al", 0.7933, 0.3194, 0.84], ["Lu", 0.6579, 0.0235, 0.6805], ["O", 0.0384, 0.795, 0.8536], ["O", 0.3087, 0.52, 0.9107], ["Al", 0.3117, 0.8556, 0.794], ["O", 0.8725, 0.7377, 0.7177], ["O", 0.1511, 0.3005, 0.8531], ["O", 0.8024, 0.1667, 0.8258], ["O", 0.5313, 0.1547, 0.6931], ["Lu", 0.496, 0.65, 0.6759], ["Al", 0.9274, 0.6139, 0.8714], ["O", 0.8598, 0.719, 0.8027], ["Al", 0.3116, 0.3944, 0.9367], ["Lu", 0.3215, 0.3331, 0.7334], ["Al", 0.3619, 0.0204, 0.6687], ["Al", 0.6637, 0.5137, 0.9433], ["O", 0.5786, 0.7361, 0.7208], ["O", 0.3275, 0.6671, 0.6488], ["O", 0.1441, 0.933, 0.9096], ["O", 0.7857, 0.4339, 0.7048], ["O", 0.6915, 0.6607, 0.9178], ["O", 0.6164, 0.2229, 0.8585], ["Al", 0.1124, 0.7629, 0.9272], ["Al", 0.7173, 0.7176, 0.7374], ["O", 0.7545, 0.5595, 0.8558], ["Lu", 0.8637, 0.3008, 0.7377], ["O", 0.5347, 0.0081, 0.963], ["O", 0.2023, 0.8574, 0.6487], ["O", 0.8562, 0.6864, 0.6505], ["O", 0.3629, 0.6039, 0.8246], ["Al", 0.686, 0.022, 0.9417], ["O", 0.565, 0.5577, 0.8092], ["O", 0.8711, 0.0389, 0.7012], ["O", 0.7131, 0.172, 0.9139], ["O", 0.3617, 0.8131, 0.7588], ["O", 0.5154, 0.8434, 0.9157], ["O", 0.9406, 0.1802, 0.7618], ["O", 0.6668, 0.3535, 0.6487], ["O", 0.4891, 0.4791, 0.9602], ["Al", 0.3331, 0.1719, 0.7888], ["O", 0.1241, 0.7168, 0.8034], ["O", 0.3386, 0.1676, 0.6485], ["O", 0.9917, 0.9864, 0.8111], ["O", 0.4161, 0.8704, 0.6942], ["O", 0.6451, 0.8381, 0.6509], ["Al", 0.8393, 0.5714, 0.7338], ["O", 0.0172, 0.5143, 0.9645], ["Al", 0.2918, 0.2842, 0.8717], ["Al", 0.4011, 0.6892, 0.7377], ["Al", 0.2549, 0.708, 0.6821], ["Lu", 0.0289, 0.2116, 0.808], ["O", 0.0762, 0.6557, 0.6939], ["Al", 0.624, 0.5503, 0.8836], ["Lu", 0.0209, 0.8429, 0.6804], ["O", 0.3707, 0.1786, 0.7509], ["O", 0.1804, 0.2383, 0.6974], ["O", 0.1646, 0.8281, 0.9627], ["O", 0.969, 0.3306, 0.6974], ["O", 0.471, 0.3861, 0.6963], ["O", 0.1625, 0.3164, 0.6479], ["Al", 0.997, 0.534, 0.7938], ["Al", 0.8216, 0.0294, 0.7387], ["O", 0.9458, 0.4572, 0.8622], ["Al", 0.1867, 0.9447, 0.8713], ["Al", 0.2867, 0.0951, 0.9273], ["O", 0.5857, 0.9428, 0.8661], ["O", 0.4802, 0.2429, 0.8117], ["O", 0.6867, 0.5538, 0.7529], ["O", 0.7929, 0.955, 0.916]]}, "structure_after_r2scan": {"lattice_angstrom": [[9.228, 5.328, 0.0], [-9.228, 5.328, 0.0], [0.0, 0.0, 44.778]], "sites_fractional": [["Si", 0.9962, 0.4968, 0.6107], ["Si", 0.1697, 0.8361, 0.6114], ["Si", 0.0015, 0.0015, 0.6143], ["Si", 0.1635, 0.3309, 0.6112], ["Si", 0.3296, 0.6662, 0.6122], ["Si", 0.3337, 0.1664, 0.6099], ["Si", 0.4926, 0.4946, 0.6104], ["Si", 0.664, 0.834, 0.6136], ["Si", 0.5, 0.0003, 0.6105], ["Si", 0.6672, 0.337, 0.6127], ["Si", 0.8366, 0.6684, 0.6145], ["Si", 0.8349, 0.1654, 0.6134], ["C", 0.165, 0.6667, 0.5983], ["C", 0.3347, 0.0014, 0.5969], ["C", 0.1663, 0.1657, 0.5978], ["C", 0.3291, 0.5, 0.5975], ["C", 0.4984, 0.8321, 0.5982], ["C", 0.4996, 0.3327, 0.5973], ["C", 0.6648, 0.6655, 0.6004], ["C", 0.8329, 0.998, 0.5994], ["C", 0.669, 0.1686, 0.5991], ["C", 0.832, 0.5016, 0.598], ["C", 0.0014, 0.8356, 0.5991], ["C", 0.9983, 0.3305, 0.5977], ["Si", 0.1665, 0.6667, 0.5559], ["Si", 0.3334, 0.0003, 0.5551], ["Si", 0.1661, 0.1659, 0.5557], ["Si", 0.3321, 0.5001, 0.5555], ["Si", 0.4998, 0.8328, 0.5559], ["Si", 0.5002, 0.3332, 0.5554], ["Si", 0.6667, 0.6667, 0.5567], ["Si", 0.8333, 0.9994, 0.5566], ["Si", 0.6679, 0.1675, 0.5563], ["Si", 0.8328, 0.5005, 0.5561], ["Si", 0.0, 0.8338, 0.5565], ["Si", 0.9993, 0.3321, 0.5557], ["C", 0.1667, 0.5, 0.5418], ["C", 0.3333, 0.8333, 0.5418], ["C", 0.1667, 1.0, 0.5418], ["C", 0.3333, 0.3333, 0.5418], ["C", 0.5, 0.6667, 0.5418], ["C", 0.5, 0.1667, 0.5418], ["C", 0.6667, 0.5, 0.5418], ["C", 0.8333, 0.8333, 0.5418], ["C", 0.6667, 1.0, 0.5418], ["C", 0.8333, 0.3333, 0.5418], ["C", 0.0, 0.6667, 0.5418], ["C", 0.0, 0.1667, 0.5418], ["Si", 0.1667, 0.5, 0.4995], ["Si", 0.3333, 0.8333, 0.4995], ["Si", 0.1667, 1.0, 0.4995], ["Si", 0.3333, 0.3333, 0.4995], ["Si", 0.5, 0.6667, 0.4995], ["Si", 0.5, 0.1667, 0.4995], ["Si", 0.6667, 0.5, 0.4995], ["Si", 0.8333, 0.8333, 0.4995], ["Si", 0.6667, 1.0, 0.4995], ["Si", 0.8333, 0.3333, 0.4995], ["Si", 0.0, 0.6667, 0.4995], ["Si", 0.0, 0.1667, 0.4995], ["C", 0.1667, 0.6667, 0.4855], ["C", 0.3333, 0.0, 0.4855], ["C", 0.1667, 0.1667, 0.4855], ["C", 0.3333, 0.5, 0.4855], ["C", 0.5, 0.8333, 0.4855], ["C", 0.5, 0.3333, 0.4855], ["C", 0.6667, 0.6667, 0.4855], ["C", 0.8333, 0.0, 0.4855], ["C", 0.6667, 0.1667, 0.4855], ["C", 0.8333, 0.5, 0.4855], ["C", 0.0, 0.8333, 0.4855], ["C", 0.0, 0.3333, 0.4855], ["Si", 0.1667, 0.6667, 0.4433], ["Si", 0.3333, 0.0, 0.4433], ["Si", 0.1667, 0.1667, 0.4433], ["Si", 0.3333, 0.5, 0.4433], ["Si", 0.5, 0.8333, 0.4433], ["Si", 0.5, 0.3333, 0.4433], ["Si", 0.6667, 0.6667, 0.4433], ["Si", 0.8333, 0.0, 0.4433], ["Si", 0.6667, 0.1667, 0.4433], ["Si", 0.8333, 0.5, 0.4433], ["Si", 0.0, 0.8333, 0.4433], ["Si", 0.0, 0.3333, 0.4433], ["C", 1.0, 0.5, 0.4294], ["C", 0.1667, 0.8333, 0.4294], ["C", 0.0, 0.0, 0.4294], ["C", 0.1667, 0.3333, 0.4294], ["C", 0.3333, 0.6667, 0.4294], ["C", 0.3333, 0.1667, 0.4294], ["C", 0.5, 0.5, 0.4294], ["C", 0.6667, 0.8333, 0.4294], ["C", 0.5, 1.0, 0.4294], ["C", 0.6667, 0.3333, 0.4294], ["C", 0.8333, 0.6667, 0.4294], ["C", 0.8333, 0.1667, 0.4294], ["Si", 1.0, 0.5, 0.3871], ["Si", 0.1667, 0.8333, 0.3871], ["Si", 0.0, 0.0, 0.3871], ["Si", 0.1667, 0.3333, 0.3871], ["Si", 0.3333, 0.6667, 0.3871], ["Si", 0.3333, 0.1667, 0.3871], ["Si", 0.5, 0.5, 0.3871], ["Si", 0.6667, 0.8333, 0.3871], ["Si", 0.5, 1.0, 0.3871], ["Si", 0.6667, 0.3333, 0.3871], ["Si", 0.8333, 0.6667, 0.3871], ["Si", 0.8333, 0.1667, 0.3871], ["C", 0.1667, 0.6667, 0.373], ["C", 0.3333, 0.0, 0.373], ["C", 0.1667, 0.1667, 0.373], ["C", 0.3333, 0.5, 0.373], ["C", 0.5, 0.8333, 0.373], ["C", 0.5, 0.3333, 0.373], ["C", 0.6667, 0.6667, 0.373], ["C", 0.8333, 0.0, 0.373], ["C", 0.6667, 0.1667, 0.373], ["C", 0.8333, 0.5, 0.373], ["C", 0.0, 0.8333, 0.373], ["C", 0.0, 0.3333, 0.373], ["H", 0.1667, 0.6667, 0.3491], ["H", 0.3333, 0.0, 0.3491], ["H", 0.1667, 0.1667, 0.3491], ["H", 0.3333, 0.5, 0.3491], ["H", 0.5, 0.8333, 0.3491], ["H", 0.5, 0.3333, 0.3491], ["H", 0.6667, 0.6667, 0.3491], ["H", 0.8333, 0.0, 0.3491], ["H", 0.6667, 0.1667, 0.3491], ["H", 0.8333, 0.5, 0.3491], ["H", 0.0, 0.8333, 0.3491], ["H", 0.0, 0.3333, 0.3491], ["Si", 0.0062, 0.5043, 0.0008], ["Si", 0.1668, 0.8311, 0.9992], ["Si", 0.9947, 0.993, 0.998], ["Si", 0.1658, 0.3307, 0.9992], ["Si", 0.3341, 0.6666, 0.0006], ["Si", 0.3314, 0.1615, 0.9992], ["Si", 0.4936, 0.495, 0.9994], ["Si", 0.6649, 0.8356, 0.0014], ["Si", 0.5055, 0.001, 0.9985], ["Si", 0.6702, 0.3382, 0.0005], ["Si", 0.8323, 0.6671, 0.0011], ["Si", 0.8358, 0.1697, 0.0005], ["C", 0.1697, 0.6687, 0.0146], ["C", 0.3353, 0.998, 0.0128], ["C", 0.1639, 0.1621, 0.0126], ["C", 0.3321, 0.4978, 0.0138], ["C", 0.4995, 0.8336, 0.0145], ["C", 0.499, 0.3318, 0.0131], ["C", 0.6623, 0.6643, 0.0134], ["C", 0.8339, 0.0014, 0.0142], ["C", 0.6685, 0.1703, 0.0138], ["C", 0.8361, 0.5026, 0.0144], ["C", 0.0002, 0.8317, 0.0138], ["C", 0.0022, 0.3344, 0.0139], ["Si", 0.1673, 0.6673, 0.0563], ["Si", 0.3338, 0.9993, 0.0555], ["Si", 0.1654, 0.1651, 0.0554], ["Si", 0.3333, 0.4994, 0.0561], ["Si", 0.4997, 0.8336, 0.0563], ["Si", 0.4996, 0.3329, 0.0559], ["Si", 0.665, 0.6658, 0.0561], ["Si", 0.834, 0.0007, 0.0561], ["Si", 0.6667, 0.1673, 0.056], ["Si", 0.8342, 0.5006, 0.0564], ["Si", 0.0003, 0.8331, 0.0559], ["Si", 0.0005, 0.3333, 0.0561], ["C", 0.1667, 0.5, 0.0702], ["C", 0.3333, 0.8333, 0.0702], ["C", 0.1667, 1.0, 0.0702], ["C", 0.3333, 0.3333, 0.0702], ["C", 0.5, 0.6667, 0.0702], ["C", 0.5, 0.1667, 0.0702], ["C", 0.6667, 0.5, 0.0702], ["C", 0.8333, 0.8333, 0.0702], ["C", 0.6667, 1.0, 0.0702], ["C", 0.8333, 0.3333, 0.0702], ["C", 0.0, 0.6667, 0.0702], ["C", 0.0, 0.1667, 0.0702], ["Si", 0.1667, 0.5, 0.1125], ["Si", 0.3333, 0.8333, 0.1125], ["Si", 0.1667, 1.0, 0.1125], ["Si", 0.3333, 0.3333, 0.1125], ["Si", 0.5, 0.6667, 0.1125], ["Si", 0.5, 0.1667, 0.1125], ["Si", 0.6667, 0.5, 0.1125], ["Si", 0.8333, 0.8333, 0.1125], ["Si", 0.6667, 1.0, 0.1125], ["Si", 0.8333, 0.3333, 0.1125], ["Si", 0.0, 0.6667, 0.1125], ["Si", 0.0, 0.1667, 0.1125], ["C", 0.1667, 0.6667, 0.1265], ["C", 0.3333, 0.0, 0.1265], ["C", 0.1667, 0.1667, 0.1265], ["C", 0.3333, 0.5, 0.1265], ["C", 0.5, 0.8333, 0.1265], ["C", 0.5, 0.3333, 0.1265], ["C", 0.6667, 0.6667, 0.1265], ["C", 0.8333, 0.0, 0.1265], ["C", 0.6667, 0.1667, 0.1265], ["C", 0.8333, 0.5, 0.1265], ["C", 0.0, 0.8333, 0.1265], ["C", 0.0, 0.3333, 0.1265], ["Si", 0.1667, 0.6667, 0.1687], ["Si", 0.3333, 0.0, 0.1687], ["Si", 0.1667, 0.1667, 0.1687], ["Si", 0.3333, 0.5, 0.1687], ["Si", 0.5, 0.8333, 0.1687], ["Si", 0.5, 0.3333, 0.1687], ["Si", 0.6667, 0.6667, 0.1687], ["Si", 0.8333, 0.0, 0.1687], ["Si", 0.6667, 0.1667, 0.1687], ["Si", 0.8333, 0.5, 0.1687], ["Si", 0.0, 0.8333, 0.1687], ["Si", 0.0, 0.3333, 0.1687], ["C", 1.0, 0.5, 0.1826], ["C", 0.1667, 0.8333, 0.1826], ["C", 0.0, 0.0, 0.1826], ["C", 0.1667, 0.3333, 0.1826], ["C", 0.3333, 0.6667, 0.1826], ["C", 0.3333, 0.1667, 0.1826], ["C", 0.5, 0.5, 0.1826], ["C", 0.6667, 0.8333, 0.1826], ["C", 0.5, 1.0, 0.1826], ["C", 0.6667, 0.3333, 0.1826], ["C", 0.8333, 0.6667, 0.1826], ["C", 0.8333, 0.1667, 0.1826], ["Si", 1.0, 0.5, 0.2249], ["Si", 0.1667, 0.8333, 0.2249], ["Si", 0.0, 0.0, 0.2249], ["Si", 0.1667, 0.3333, 0.2249], ["Si", 0.3333, 0.6667, 0.2249], ["Si", 0.3333, 0.1667, 0.2249], ["Si", 0.5, 0.5, 0.2249], ["Si", 0.6667, 0.8333, 0.2249], ["Si", 0.5, 1.0, 0.2249], ["Si", 0.6667, 0.3333, 0.2249], ["Si", 0.8333, 0.6667, 0.2249], ["Si", 0.8333, 0.1667, 0.2249], ["C", 0.1667, 0.6667, 0.239], ["C", 0.3333, 0.0, 0.239], ["C", 0.1667, 0.1667, 0.239], ["C", 0.3333, 0.5, 0.239], ["C", 0.5, 0.8333, 0.239], ["C", 0.5, 0.3333, 0.239], ["C", 0.6667, 0.6667, 0.239], ["C", 0.8333, 0.0, 0.239], ["C", 0.6667, 0.1667, 0.239], ["C", 0.8333, 0.5, 0.239], ["C", 0.0, 0.8333, 0.239], ["C", 0.0, 0.3333, 0.239], ["H", 0.1667, 0.6667, 0.2629], ["H", 0.3333, 0.0, 0.2629], ["H", 0.1667, 0.1667, 0.2629], ["H", 0.3333, 0.5, 0.2629], ["H", 0.5, 0.8333, 0.2629], ["H", 0.5, 0.3333, 0.2629], ["H", 0.6667, 0.6667, 0.2629], ["H", 0.8333, 0.0, 0.2629], ["H", 0.6667, 0.1667, 0.2629], ["H", 0.8333, 0.5, 0.2629], ["H", 0.0, 0.8333, 0.2629], ["H", 0.0, 0.3333, 0.2629], ["O", 0.3366, 0.9242, 0.8589], ["O", 0.6871, 0.0736, 0.7318], ["O", 0.7915, 0.8679, 0.7602], ["Al", 0.8213, 0.8562, 0.7983], ["Al", 0.3813, 0.488, 0.7963], ["Al", 0.3431, 0.6755, 0.9275], ["O", 0.2368, 0.9745, 0.7975], ["O", 0.2829, 0.2444, 0.9116], ["Al", 0.641, 0.9944, 0.8295], ["O", 0.9907, 0.4828, 0.646], ["O", 0.4846, 0.9799, 0.8123], ["O", 0.2501, 0.7501, 0.9072], ["Al", 0.5503, 0.6794, 0.8339], ["Al", 0.4421, 0.106, 0.8383], ["O", 0.632, 0.7132, 0.868], ["O", 0.3363, 0.6611, 0.9648], ["O", 0.3834, 0.5475, 0.7601], ["Al", 0.7221, 0.5359, 0.8157], ["Lu", 0.1776, 0.4938, 0.8567], ["O", 0.3318, 0.1583, 0.963], ["O", 0.2801, 0.1188, 0.8563], ["O", 0.4559, 0.4354, 0.8674], ["O", 0.6395, 0.402, 0.9089], ["O", 0.6737, 0.85, 0.9647], ["Al", 0.6088, 0.3329, 0.6853], ["O", 0.9436, 0.5072, 0.7567], ["O", 0.9536, 0.6173, 0.9104], ["Al", 0.8058, 0.8282, 0.9435], ["Al", 0.5964, 0.2227, 0.8988], ["Al", 0.3143, 0.3055, 0.6674], ["O", 0.4568, 0.4694, 0.6467], ["O", 0.0117, 0.0138, 0.6513], ["O", 0.8163, 0.4374, 0.8108], ["Lu", 0.8599, 0.3706, 0.9365], ["O", 0.1731, 0.3328, 0.963], ["O", 0.8328, 0.176, 0.9635], ["Al", 0.9558, 0.4677, 0.6826], ["Al", 0.0073, 0.1781, 0.6764], ["Al", 0.6512, 0.8511, 0.8916], ["O", 0.8418, 0.1555, 0.6505], ["O", 0.6889, 0.3709, 0.9633], ["O", 0.9684, 0.9606, 0.9622], ["Al", 0.4243, 0.9097, 0.8915], ["Lu", 0.4112, 0.0108, 0.7305], ["Al", 0.0535, 0.8403, 0.8135], ["O", 0.6701, 0.8519, 0.8158], ["O", 0.2651, 0.2959, 0.7903], ["O", 0.4909, 0.9999, 0.6471], ["O", 0.8088, 0.6657, 0.9639], ["O", 0.4264, 0.073, 0.9078], ["O", 0.245, 0.9655, 0.6996], ["O", 0.0738, 0.4292, 0.81], ["O", 0.31, 0.573, 0.7054], ["Al", 0.7966, 0.315, 0.841], ["Lu", 0.6579, 0.0152, 0.6811], ["O", 0.0406, 0.7911, 0.8537], ["O", 0.2923, 0.5089, 0.9101], ["Al", 0.3143, 0.8522, 0.7947], ["O", 0.8785, 0.729, 0.7185], ["O", 0.1512, 0.2922, 0.8538], ["O", 0.8066, 0.1628, 0.8269], ["O", 0.5291, 0.1455, 0.6929], ["Lu", 0.5037, 0.6456, 0.6757], ["Al", 0.9289, 0.6108, 0.8717], ["O", 0.8615, 0.714, 0.8031], ["Al", 0.3068, 0.3882, 0.9368], ["Lu", 0.328, 0.3408, 0.7331], ["Al", 0.355, 0.0214, 0.667], ["Al", 0.6604, 0.5105, 0.9437], ["O", 0.5884, 0.7311, 0.7201], ["O", 0.3298, 0.6637, 0.6495], ["O", 0.1426, 0.931, 0.9096], ["O", 0.7876, 0.4251, 0.7048], ["O", 0.6877, 0.6567, 0.918], ["O", 0.6179, 0.2189, 0.8588], ["Al", 0.108, 0.7605, 0.9276], ["Al", 0.7213, 0.7088, 0.7379], ["O", 0.7557, 0.5555, 0.8563], ["Lu", 0.87, 0.2928, 0.7383], ["O", 0.5339, 0.0052, 0.9629], ["O", 0.1958, 0.8601, 0.6479], ["O", 0.8537, 0.6828, 0.6505], ["O", 0.3642, 0.6003, 0.8254], ["Al", 0.6881, 0.0221, 0.9426], ["O", 0.5673, 0.5552, 0.8095], ["O", 0.8737, 0.031, 0.7013], ["O", 0.7106, 0.1676, 0.9143], ["O", 0.366, 0.813, 0.7596], ["O", 0.5064, 0.8287, 0.9149], ["O", 0.9434, 0.1707, 0.7622], ["O", 0.6635, 0.347, 0.6488], ["O", 0.4849, 0.4758, 0.9601], ["Al", 0.3352, 0.1705, 0.7884], ["O", 0.1255, 0.7131, 0.8032], ["O", 0.3382, 0.1667, 0.6482], ["O", 0.9941, 0.9824, 0.8112], ["O", 0.4244, 0.8406, 0.7002], ["O", 0.6466, 0.8351, 0.6508], ["Al", 0.8404, 0.5606, 0.7343], ["O", 0.0139, 0.5118, 0.9646], ["Al", 0.294, 0.2785, 0.872], ["Al", 0.4112, 0.6971, 0.7359], ["Al", 0.2598, 0.689, 0.6846], ["Lu", 0.0322, 0.2079, 0.8092], ["O", 0.0826, 0.6448, 0.6944], ["Al", 0.6244, 0.5463, 0.884], ["Lu", 0.0195, 0.8364, 0.68], ["O", 0.369, 0.1756, 0.7502], ["O", 0.1837, 0.2325, 0.6974], ["O", 0.1642, 0.8275, 0.9628], ["O", 0.9726, 0.3224, 0.6976], ["O", 0.4749, 0.3822, 0.6959], ["O", 0.1623, 0.3128, 0.6481], ["Al", 0.9995, 0.5287, 0.7947], ["Al", 0.8239, 0.0205, 0.7389], ["O", 0.9483, 0.4532, 0.8632], ["Al", 0.1887, 0.9413, 0.8715], ["Al", 0.2856, 0.0903, 0.9279], ["O", 0.586, 0.938, 0.8665], ["O", 0.4829, 0.2384, 0.8111], ["O", 0.6861, 0.5422, 0.7525], ["O", 0.789, 0.9513, 0.9165]]}, "definitions": "The barrier for holes is the channel's valence edge less the insulator's, and that for electrons is the insulator's conduction edge less the channel's. By our own rule, the glass's valence edge passes over one filled level for every 20 anions, which in oxides usually puts it 0.2 to 0.7 eV under the highest, and with nitrogen can put it further. Its conduction edge passes over up to as many empty levels that are spread over fewer than ten atoms.", "run_times": ["r²SCAN and HSE06 on the channel's crystal (8 atoms): 8 s on 16 vCPUs (Intel Xeon).", "melt, quench and vibrations of the glass with PET-MAD, 6 runs (115 atoms): 2,633 to 2,758 s each on 4 vCPUs (AMD EPYC).", "r²SCAN relaxation of the glass in the DFT code, 6 runs (115 atoms): 88 to 269 s each on 16 vCPUs (AMD EPYC).", "levels of the glass in the DFT code, once with HSE06 and twice with dielectric-dependent PBE0, 6 runs (115 atoms): 212 to 676 s each on 16 vCPUs (AMD EPYC, Intel Xeon).", "melt and quench of the insulator on the channel with PET-MAD, 10 runs (290 atoms): 1,516 to 2,910 s each on 16 vCPUs (AMD EPYC).", "r²SCAN relaxation of the stack in the DFT code, 10 runs (386 atoms): 184 to 541 s each on 16 vCPUs (Intel Xeon)."]}